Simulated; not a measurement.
{"formula": "AcPa9O20", "space_group": "P-1", "property": "electric field gradients and quadrupole couplings", "method": {"name": "r²SCAN", "program": "dft", "known_error": "In our tests on 74 crystals, none a known magnet or with a U, 83 quadrupole couplings lay typically 10% from the measured ones, but small ones can be far off, and in four salts with nearly degenerate d orbitals Fe's Mössbauer splittings were mostly 1.6 to 3 times too large."}, "notes": ["The gradients are for atoms at rest. Vzz is the tensor's principal value of largest size. A coupling is the size of eQVzz/h, for the isotope's tabulated quadrupole moment Q (Stone, IAEA, INDC(NDS)-0833, 2021). A site's number counts its element's sites in the structure's order.", "Spin–orbit coupling is left out, which can move the gradients at and beside Pa. In our tests it moved some heavy elements' by next to nothing, and Bi's in Bi₂Se₃ by over half.", "We haven't compared a gradient at Ac with measurement, so the known error doesn't cover it.", "The gradients are those of the magnetic state, whose order, uneven filling of the orbitals or slight distortion can give a site a gradient or an asymmetry that the structure's symmetry forbids. Where it makes a site's atoms differ, the largest is given. An NQR line leaves out the hyperfine field of that order, which would split it.", "The remaining notes are on the crystal's structure and ground state.", "Few compounds of Pa have been made, so a missing competing phase is likelier than usual.", "A partly filled 5f shell has several states in r²SCAN, and a calculation can end in one that is up to 0.1 eV per atom above the lowest, with another gap and another ranking of the magnetic orders.", "r²SCAN can give a metal moments that are too large, or that the real one lacks, and can choose the wrong order."], "caution": "Some of these results are doubtful; see the notes after them.", "values": {"sites": {"Ac": {"Vzz_1e21_V_per_m2": -4.2, "asymmetry": 0.94}, "Pa1": {"Vzz_1e21_V_per_m2": null}, "Pa2": {"Vzz_1e21_V_per_m2": null}, "Pa3": {"Vzz_1e21_V_per_m2": null}, "Pa4": {"Vzz_1e21_V_per_m2": null}, "Pa5": {"Vzz_1e21_V_per_m2": null}, "O1": {"Vzz_1e21_V_per_m2": -0.63, "asymmetry": 0.49, "Vzz_axis": "towards a neighbouring Ac", "isotope": "17O", "quadrupole_coupling_size_MHz": 0.391, "highest_NQR_line_MHz": 0.112}, "O2": {"Vzz_1e21_V_per_m2": -0.41, "asymmetry": 0.27, "Vzz_axis": "towards a neighbouring Ac", "isotope": "17O", "quadrupole_coupling_size_MHz": 0.255, "highest_NQR_line_MHz": 0.075}, "O3": {"Vzz_1e21_V_per_m2": -0.62, "asymmetry": 0.5, "Vzz_axis": "at 36° to its shortest bond (to Pa)", "isotope": "17O", "quadrupole_coupling_size_MHz": 0.387, "highest_NQR_line_MHz": 0.111}, "O4": {"Vzz_1e21_V_per_m2": -0.62, "asymmetry": 0.91, "Vzz_axis": "towards a neighbouring Pa", "isotope": "17O", "quadrupole_coupling_size_MHz": 0.385, "highest_NQR_line_MHz": 0.103}, "O5": {"Vzz_1e21_V_per_m2": -0.83, "asymmetry": 0.02, "Vzz_axis": "towards a neighbouring Pa", "isotope": "17O", "quadrupole_coupling_size_MHz": 0.512, "highest_NQR_line_MHz": 0.154}, "O6": {"Vzz_1e21_V_per_m2": -0.67, "asymmetry": 0.28, "Vzz_axis": "towards a neighbouring Ac", "isotope": "17O", "quadrupole_coupling_size_MHz": 0.412, "highest_NQR_line_MHz": 0.122}, "O7": {"Vzz_1e21_V_per_m2": 0.55, "asymmetry": 0.75, "Vzz_axis": "at 79° to its shortest bond (to Pa)", "isotope": "17O", "quadrupole_coupling_size_MHz": 0.341, "highest_NQR_line_MHz": 0.094}, "O8": {"Vzz_1e21_V_per_m2": -0.67, "asymmetry": 0.73, "Vzz_axis": "at 59° to its shortest bond (to Pa)", "isotope": "17O", "quadrupole_coupling_size_MHz": 0.416, "highest_NQR_line_MHz": 0.115}, "O9": {"Vzz_1e21_V_per_m2": 0.51, "asymmetry": 0.52, "Vzz_axis": "at 86° to its shortest bond (to Pa)", "isotope": "17O", "quadrupole_coupling_size_MHz": 0.313, "highest_NQR_line_MHz": 0.089}, "O10": {"Vzz_1e21_V_per_m2": 0.55, "asymmetry": 0.73, "Vzz_axis": "at 81° to its shortest bond (to Pa)", "isotope": "17O", "quadrupole_coupling_size_MHz": 0.342, "highest_NQR_line_MHz": 0.095}}}, "structure": {"cell": {"a": 6.76, "b": 7.792, "c": 8.722, "alpha": 103.16, "beta": 97.48, "gamma": 106.6}, "sites": [["Ac", "1a", 0, 0, 0], ["Pa", "1c", 0, 0.5, 0], ["Pa", "2i", 0.2018, 0.401, 0.4018], ["Pa", "2i", 0.2016, 0.9007, 0.4028], ["Pa", "2i", 0.399, 0.7991, 0.7989], ["Pa", "2i", 0.4017, 0.3017, 0.8008], ["O", "2i", 0.0508, 0.24, 0.8415], ["O", "2i", 0.0529, 0.7052, 0.8381], ["O", "2i", 0.1471, 0.1742, 0.5494], ["O", "2i", 0.15, 0.6737, 0.5421], ["O", "2i", 0.2623, 0.6274, 0.2495], ["O", "2i", 0.2684, 0.1336, 0.2647], ["O", "2i", 0.3549, 0.5744, 0.9514], ["O", "2i", 0.3673, 0.0808, 0.9431], ["O", "2i", 0.4423, 0.5196, 0.6489], ["O", "2i", 0.4442, 0.026, 0.6451]], "relaxed_in": "r²SCAN", "starting_structure": "a guess, made by putting other elements into another crystal's structure, and relaxing or resizing it with learned potentials"}, "ground_state": {"method": "r²SCAN", "program": "dft", "energy_above_hull_meV_per_atom": 0, "magnetic_order": "ferromagnetic", "kind_of_order_is_decided_in_this_method": false}, "notes_on_the_results": {"notes": ["In 10²¹ V/m², Vzz comes out as −13.2 (asymmetry 0.87) at Pa1, +10.7 (asymmetry 0.29) at Pa2, +5.26 (asymmetry 1.00) at Pa3, +7.99 (asymmetry 0.66) at Pa4 and −7.37 (asymmetry 0.54) at Pa5. That isn't given as a value, since the f shell may be partly filled, and this calculation can't be relied on for which of its orbitals are filled.", "By Löwdin's projections, O5's p orbital along the axis of Vzz holds 1.61 electrons, and the two across it 1.60 each on average; O6's p orbital along the axis of Vzz holds 1.62 electrons, and the two across it 1.60 each on average; O8's p orbital along the axis of Vzz holds 1.62 electrons, and the two across it 1.60 each on average. These counts move charge from anions to cations, so they compare only between sites with like neighbours, and to about 0.03 electron. In our tests an imbalance of under 0.2 electron followed the gradient poorly.", "At Ac, a coarser mesh of k-points may change the gradient by up to a quarter, or by 0.04 × 10²¹ V/m² where it is small.", "Where the asymmetry is near 1, Vzz's sign and axis say little.", "The remaining notes are on the crystal's structure and ground state.", "The ground state's moments on protactinium are the spins alone, without the orbital moments that spin–orbit coupling brings. The real moments on protactinium, and their order, may be quite different, or they may vanish.", "The magnetic order is undecided, since the lowest states are too close to rank with confidence.", "The gap depends on the order: in r²SCAN and on the same k-points, another state, with opposed spins and no net moment, has a gap of 0.20 eV.", "r²SCAN puts the filled 5f levels of protactinium too high and the empty ones too low, which can close a gap, and then makes its magnetic order unreliable. Such salts are usually insulators, so the real crystal may well have a gap.", "Spin–orbit coupling takes the ground state's density of states at the Fermi level from 0.18 to 0.85 per eV per atom. So large a change may come from a sharp peak, and is then unreliable.", "Spin–orbit coupling takes the ground state's largest spin moment from 0.72 to 0.37 μB."]}, "run_times": {"this_property": ["r²SCAN single point with electric field gradients, 2 runs (30 atoms, spin-polarised): 6.5 min (144 k-points) and 20 min (252 k-points) on 16 vCPUs (Intel Xeon).", "r²SCAN single point (30 atoms, 480 k-points, spin-polarised): 51 min on 16 vCPUs (Intel Xeon).", "Together these used 21 vCPU-hours."]}}